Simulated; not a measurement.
{"formula": "HfAuAl", "space_group": "P-62m", "property": "plasma frequency and Fermi velocity", "method": {"name": "r²SCAN", "program": "The DFT code and BoltzTraP2 26.3.1", "known_error": "In our tests on 28 metals, its plasma frequencies missed the measured ones by 13% in the median and were mostly too high, most of all in the magnets Fe and FeSn, at 1.7 and 2.6 times the measured."}, "notes": ["BoltzTraP2 interpolated the bands from 680 irreducible k-points. The sums over the Fermi surface are at 300 K, without spin–orbit coupling. The plasma frequency is Drude's, unscreened. All electrons are taken to have one mean free path λ, which isn't calculated. Correlations that make electrons heavier are left out."], "caution": "Some of these results are doubtful; see the notes after them.", "structure": {"cell": {"a": 6.779, "c": 4.106}, "sites": [["Hf", "3f", 0.419, 0, 0], ["Au", "1a", 0, 0, 0], ["Au", "2d", "1/3", "2/3", 0.5], ["Al", "3g", 0.7505, 0, 0.5]], "relaxed_in": "r²SCAN", "starting_structure": "a calculated one from the Alexandria database"}, "values": {"plasma_frequency_eV": 1.26, "rms_fermi_velocity_1e5_m_per_s": 2.04, "resistivity_times_mean_free_path_1e-16_ohm_m2": 72.4, "lowest_plasma_frequency_eV": 1.14, "highest_plasma_frequency_eV": 1.47, "resistivity_times_mean_free_path_along_best_axis_1e-16_ohm_m2": 60.5, "resistivity_times_mean_free_path_along_worst_axis_1e-16_ohm_m2": 80.2}, "ground_state": {"method": "r²SCAN", "program": "dft", "energy_above_hull_meV_per_atom": 0, "magnetic_order": "none"}, "notes_on_the_results": {"notes": ["The plasma frequency is 1.14 eV in the ab plane and 1.47 along c, with a root mean square of 1.26. On their own k-mesh, these sums have 0.27 states per eV and atom at the Fermi level.", "The resistivity times λ is 80.2 × 10⁻¹⁶ Ω m² in the ab plane and 60.5 along c, with a harmonic mean of 72.4.", "In this method it has few carriers, whose number rests on a slight overlap of the bands, so these figures are only rough."]}, "run_times": {"this_property": ["r²SCAN single point with band energies, 2 runs (9 atoms, 360 k-points): 25 s (bands at 48 k-points) and 31 s (bands at 126 k-points) on 4 vCPUs (AMD EPYC).", "r²SCAN single point with band energies, 5 runs (9 atoms, 360 k-points): from 18 s (bands at 320 k-points) to 35 s (bands at 680 k-points) on 16 vCPUs (AMD EPYC), summing to 1.9 min.", "BoltzTraP2, band interpolation and Boltzmann transport, 4 runs (9 atoms, 6 bands): from 4 s (48 irreducible k-points) to 9 s (680 irreducible k-points) on 4 vCPUs (AMD EPYC), summing to 22 s.", "Together these used 36 vCPU-minutes."]}}